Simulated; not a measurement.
{"formula": "AgMg2GaTe4", "space_group": "I-42m", "property": "point defect", "of": {"defect": "Ga vacancy"}, "method": {"name": "r²SCAN+rVV10 supercell at one k-point, searched from several starting structures in PBEsol, corrected for its size, and set against HSE06's band edges", "program": "VASP 6.6.1, with our DFT code for the band edges and the permittivity, and pydefect 0.10.1 for the correction", "known_error": "This sort of defect wasn't checked systematically, but donors' levels deeper than 0.1 eV were 0.4 eV from measured ones on average, and anion vacancies' 0.6 eV, and localised holes were up to 0.8 eV too deep; formation energies were 0.5 eV off for Schottky and Frenkel pairs, nearly all in halides, and a like calculation of neutral oxygen vacancies was 0.8 eV off."}, "notes": ["Charges from +3 to −3 were calculated, in a supercell of 48 atoms whose images lie 11.9 Å apart. There, at one mean-value k-point, away from Γ, VASP relaxed 40 defect structures with PBEsol, and then, with r²SCAN+rVV10, the best at each charge that the defect held. A relaxation stops, often at its first step in the second functional, once it is predicted to gain under 4 meV more in the first or 8 meV in the second, and that gain is counted. One that runs out of steps may have up to 50 meV left. The size correction (after Kumagai and Oba) uses a static permittivity of 8.9.", "The remaining notes are on the crystal's structure and ground state.", "r²SCAN+rVV10 puts Cu's and Ag's filled d levels too high, so such a compound's gap is typically 0.6 to 1.1 eV too narrow, and can close.", "With spin–orbit coupling a gap in r²SCAN+rVV10 is usually too narrow, so it needn't be nearer the real one than the gap without."], "caution": "Some of these results are doubtful; see the notes after them.", "values": {"host_band_gap_eV": 2.18, "stable_charges": null, "transition_levels": [{"charges": "+2/+1", "above_valence_band_eV": null, "below_conduction_band_eV": null}, {"charges": "+1/0", "above_valence_band_eV": null, "below_conduction_band_eV": null}, {"charges": "0/-1", "above_valence_band_eV": 0.93, "below_conduction_band_eV": 1.25}, {"charges": "-1/-2", "above_valence_band_eV": null, "below_conduction_band_eV": null}, {"charges": "-2/-3", "above_valence_band_eV": 1.74, "below_conduction_band_eV": 0.44}], "formation_energy_with_fermi_level_at_valence_band_top_eV": {"+3": 1.98, "+2": 1.94, "+1": null, "0": 2.23, "-1": 3.16, "-2": 4.23, "-3": 5.97}, "formation_energy_with_fermi_level_in_mid_gap_eV": 2.05, "growth_for_these_energies": {"favours_the_defect": "most", "chemical_potentials_from_elements_at_0_K_eV": {"Ga": -0.95}, "in_equilibrium_with": ["the phases into which the crystal would decompose, in its place", "solid MgTe from the Materials Project", "solid AgGaTe₂ from the Materials Project", "solid Ag₂Te from the Materials Project", "solid MgTe₂ from the Materials Project"]}, "opposite_growth": {"chemical_potentials_from_elements_at_0_K_eV": {"Ga": -0.46}, "in_equilibrium_with": ["the phases into which the crystal would decompose, in its place", "elemental Ag", "solid AgGaTe₂ from the Materials Project", "solid GaTe from the Materials Project"], "adds_to_formation_energy_eV": 0.49}, "unpaired_electrons": {"+2": 1, "+1": 0, "0": 1, "-1": 2, "-2": 1, "-3": 0}, "capture_of_a_carrier": {"charge_before": 0, "captures": "electron", "zero_phonon_line_eV": 1.25, "relaxation_energy_eV": 1.11, "mean_phonon_energy_meV": 15, "huang_rhys_factor": 76.5, "classical_barrier_to_nonradiative_capture_eV": 0.0, "emission_peak_if_radiative_eV": null, "emission_width_at_300_K_eV": null}}, "structure": {"cell": {"a": 6.403, "c": 12.398}, "sites": [["Ag", "2a", 0, 0, 0], ["Mg", "4d", 0, 0.5, 0.25], ["Ga", "2b", 0, 0, 0.5], ["Te", "8i", 0.2383, 0.2383, 0.3792]], "relaxed_in": "r²SCAN+rVV10", "starting_structure": "a calculated one from the Alexandria database"}, "ground_state": {"method": "r²SCAN+rVV10", "program": "our DFT code", "energy_above_hull_meV_per_atom": 15, "magnetic_order": "none"}, "notes_on_the_results": {"notes": ["Aligned by the mean electrostatic potential, HSE06's valence-band top lies 0.29 eV below r²SCAN+rVV10's, and its conduction-band bottom 0.16 eV above r²SCAN+rVV10's, whose gap is 1.73 eV with the supercell's settings. These values leave out spin–orbit coupling, which narrows the ground state's gap by 0.20 eV. Unless it is said below, a deep level stays put while those edges move, so its depth changes by that edge's shift.", "The level (−1/−2) isn't settled, since if the localised hole comes out too deep, it comes out too near the valence band. The crossing (−1/−3) doesn't depend on that, and lies 1.41 eV above the valence-band top. At the level (−2/−3) the hole is localised on and around one Te (one with 1 Ag and 2 Mg neighbours), though it is at the point of spreading. Its energy is taken from the orbital that it empties, in the distorted cell with that orbital filled, since r²SCAN would spread it out, and moves with the valence-band top from r²SCAN to HSE06.", "At a charge of −3, its 4 nearest Te (at first 2.63 Å away) move about 0.15 Å inwards. At a charge of −1, with two unpaired electrons and 65% of the atoms' spin on four Te, its 4 nearest Te (at first 2.63 Å away) move about 0.2 Å inwards. At a charge of 0, with one unpaired electron and 63% of the atoms' spin on two Te, its 4 nearest Te (at first 2.63 Å away) move by 0.1 to 0.6 Å inwards, and two Te have formed a bond of 2.86 Å. At a charge of +2, with one unpaired electron and 83% of the atoms' spin on four Te, one Te atom nearby moves 2.7 Å, into the empty site, and then has 3 Te at 2.90 Å. At a charge of −2 the defect has the localised hole. 32% of its orbital is on one Te, with 29% on another Te and 16% in all on two Ag, up to 6.5 Å away. The first Te's 2 bonds to Mg, of 2.67 Å, lengthen by 0.06 Å, and its bond to Ag, of 2.72 Å, lengthens by 0.08 Å.", "At a charge of +1 it or the atoms near it can rearrange, but the best such structure that was found misses being stable by 0.31 eV where it comes nearest: one Te atom nearby moves 3.3 Å, into the empty site, and then has 3 Te at 2.94 to 2.96 Å.", "These energies put the crystal 15 meV per atom above its competing phases of other formulas, which is within the functional's error, so it is taken as level with them, which narrows the chemical potentials' range or fixes them.", "At a charge of 0 the defect can capture an electron from the conduction-band bottom, which frees 1.25 eV. The atoms then move, by 15.6 amu^½ Å in mass-weighted distance, and give 1.11 eV to phonons, so the emission peaks at 0.14 eV. Of that relaxation, 0.09 eV is the correction for the cell's size, mostly for the ions' polarisation beyond it. The motion and its forces are only those within the cell. By the forces that set off that motion, the phonons' mean energy is 15 meV, and so the Huang–Rhys factor is 76. That makes the band 0.30 eV wide at half its height in the cold, and 0.57 eV at 300 K. The two states' parabolas cross 0.00 eV up, which is the classical barrier to capture without light. Any error in HSE06's gap passes into these energies. Stiff modes rule the phonons' mean energy, so the Huang–Rhys factor is a lower bound. By these energies so much of what the capture frees goes to phonons that it would hardly give light, so its peak and width are only for information. In our tests in GaN, this method's emission peaks were 0.15 to 0.9 eV too low.", "At a charge of 0 and −1 at least one starting structure didn't settle, or rearranged the whole cell, and is left out. At a charge of −1 or above, the vacancy's holes can bond the anions around it in many ways. So further starting structures brought those anions together, or moved one towards the empty site. The most promising new structures, if any, were also relaxed in r²SCAN+rVV10, and count where it finds them clearly lower. A still lower one isn't ruled out.", "The closed shell at a charge of +1 came out unstable beside a stable open one, from whose structure it wasn't started. So a lower form or spin of it may have been missed, and its energy and levels aren't settled. With the Fermi level at the conduction-band bottom, Mg on Ga's site and a distant vacancy of Mg together cost 1.6 eV less, so there this vacancy may turn into such a pair.", "These numbers aren't settled, and are only for information. The charges that came out stable are +2, 0, −1, −2 and −3. With the Fermi level at the valence-band top, the formation energy came out at 2.40 eV at a charge of +1. Counted from the valence-band top, the runs put the level (+2/0) at 0.14 eV and the level (−1/−2) at 1.08 eV.", "With the Fermi level less than 0.19 eV below the conduction-band bottom its energy is below zero, so it would form until it had pushed the Fermi level back.", "The size correction reaches 2.1 eV, so the energy at a charge of −3 is less sure. The charge −1 is stable by only 0.07 eV, which is within this method's error, so it may not be stable at all. Each charge's spin was chosen at a k-point that splits degenerate levels, and in PBEsol unless another came close there, so a higher one may be the true one. At a charge of +2 it has in effect become Te on Ga's site beside a vacancy of Te. No barrier to that change was calculated, so a plain vacancy may persist, with other levels. Only the nearest neighbours are listed, so longer bonds may be left out."]}, "run_times": {"this_property": ["Our DFT code, r²SCAN single point, 2 runs (8 atoms): 10 s (36 k-points) and 12 s (147 k-points) on 4 vCPUs (AMD EPYC).", "Our DFT code, r²SCAN single point with band energies, 3 runs (8 atoms): from 8 s (36 k-points, bands at 3 k-points) to 14 s (36 k-points, bands at 39 k-points) on 4 vCPUs (AMD EPYC), summing to 35 s.", "Our DFT code, HSE06 single point with band energies (8 atoms, 75 k-points, bands at 2 k-points): 93 s on 16 vCPUs (AMD EPYC).", "Our DFT code, r²SCAN DFPT Γ-point phonons, permittivity and Born charges with their ground state (8 atoms, 75 k-points, 7×7×7 k-mesh for the density and further k-points of its own for the field's response): 78 s on 16 vCPUs (AMD EPYC).", "pydefect, finite-size charge corrections, 52 runs: 2 to 4 s each on 4 vCPUs, summing to 1.9 min.", "Its runs, timed or not, include those on the perfect crystal, and any on an element, but not those behind its hull of competing phases."]}}